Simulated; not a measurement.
{"material": "amorphous Ge₅₁Ti₄₉ oxide", "family": "optical oxide films and glasses", "design": {"base": "Ti", "second": "Ge", "second_percent": 51, "third": null, "third_percent": 0, "fourth": null, "fourth_percent": 0}, "nominal_atomic_percent": {"Ge": 17.0, "O": 66.67, "Ti": 16.33}, "method": "One cell of this glass, which learned potentials quenched from the melt and DFT then relaxed. One cell's values scatter about the glass's. Springs kept the hot anions from pairing. So fast a quench leaves more disorder than a real glass has, and the composition may really crystallise or unmix. VASP then calculated the cells in r²SCAN+rVV10 at one k-point, without spin. A cell counts as relaxed if no force is over 0.15 eV/Å. A learned potential proposes how the ions follow a strain or a field, and directions in which it slides are pinned. That can leave one cell's modulus a fifth too high. The moduli are Voigt's averages, an upper bound. Neighbours are counted within 1.32 times the cation's usual distance to its three nearest anions, and their means are over the cations. The mean bond length averages each kind of bond's median. The formation energy is from the elements' crystals and molecules, whose runs had their own cutoff and k-meshes, with no correction. The electrons' responses are plain r²SCAN's. The spectrum is of independent electrons on a finer mesh, with the empty bands raised by HSE06's shift. Tauc's line is fitted where α is 30,000 to 200,000 per cm, and no gap is given where it ends well below the cells' lowest transitions. The index is at 633 nm, from ε∞ in a finite field, with that spectrum's dispersion.", "check_against_measurements": {"summary": "Against measurements on dense films and bulk glasses of oxides and oxynitrides, this method's mean error, and its root-mean-square error in a change, were: density 1% low and 5% (45 cases); Young's modulus 18% low and 21% (29 cases); index 1% high and 3% (34 cases); dielectric constant κ 3% low and 37% (76 cases); Tauc gap 13% low and 23% (31 cases, and 1 with no value). Over amorphous materials of all sorts, they were 1% high and 2% for 50 bond lengths, and 1% high and 13% for 53 coordination numbers. No formation energy or thermal conductivity was compared.", "properties": {"density": {"bar": "met", "least_change_taken_as_resolved": "12%"}, "Young's modulus": {"bar": "missed, with an error in a change of 21% (23% among films), against a bar of 11% and 64% for predicting no change", "least_change_taken_as_resolved": "26%"}, "refractive index": {"bar": "missed, with an error in a change of 4.1% among films, against a bar of 3.5% and 19% for predicting no change", "least_change_taken_as_resolved": "7%"}, "dielectric constant κ": {"bar": "missed, with an error in a change of 37% (45% among films), against a bar of 15% and 90% for predicting no change", "least_change_taken_as_resolved": "57%"}, "Tauc gap": {"bar": "missed, with an error in a change of 23%, against a bar of 9% and 39% for predicting no change", "least_change_taken_as_resolved": "26%"}, "mean bond length": {"bar": "missed, with an error in a change of 2.7% among films, against a bar of 2% and 22% for predicting no change", "least_change_taken_as_resolved": "4%"}, "mean coordination number": {"bar": "missed, with an error in a change of 13% (15% among films), against a bar of 10% and 69% for predicting no change", "least_change_taken_as_resolved": "17%"}}}, "atoms_in_the_cell": {"Ge": 17, "O": 68, "Ti": 17}, "density_g_per_cm3": 3.877, "youngs_modulus_gpa": 67.65, "mean_coordination": 4.706, "mean_bond_length_angstrom": 1.831, "formation_energy_ev_per_atom": -2.477, "bulk_modulus_gpa": 47.955, "shear_modulus_gpa": 26.741, "failures": [], "structure_from_the_learned_potential": {"cubic_cell_side_angstrom": 11.057, "positions_angstrom": {"Ge": [[9.178, 0.639, 3.073], [4.16, 5.387, 2.253], [11.002, 3.412, 10.94], [0.657, 11.016, 5.086], [10.715, 9.161, 9.54], [2.423, 10.731, 8.891], [6.961, 8.007, 9.901], [7.662, 7.698, 5.489], [8.406, 3.465, 9.621], [10.557, 0.255, 0.466], [6.293, 1.795, 7.437], [6.574, 7.647, 2.123], [0.568, 8.16, 4.498], [6.124, 1.358, 10.332], [5.501, 6.737, 7.331], [6.128, 4.069, 0.561], [9.266, 6.781, 3.043]], "O": [[4.768, 5.154, 0.608], [8.353, 6.94, 9.96], [7.614, 6.896, 3.934], [1.139, 3.86, 9.728], [3.255, 9.88, 7.553], [10.244, 10.817, 9.861], [7.665, 2.858, 7.828], [1.147, 6.513, 4.681], [2.741, 1.069, 2.176], [8.207, 7.028, 1.585], [3.753, 6.933, 7.257], [7.454, 9.339, 8.908], [2.12, 6.362, 9.139], [4.294, 3.688, 2.831], [1.228, 8.868, 3.086], [2.335, 10.84, 4.509], [2.518, 5.853, 2.454], [3.477, 9.431, 1.63], [11.004, 6.194, 7.229], [5.312, 2.435, 0.501], [2.117, 4.841, 6.746], [0.147, 3.421, 7.274], [7.707, 0.382, 3.933], [6.15, 8.279, 0.415], [10.726, 6.099, 9.657], [5.573, 2.703, 6.167], [5.078, 1.609, 3.862], [6.868, 0.22, 7.075], [4.026, 5.145, 4.891], [5.796, 7.094, 8.987], [6.607, 9.151, 2.971], [5.237, 6.698, 2.733], [10.714, 0.036, 3.664], [8.82, 4.804, 8.336], [10.394, 8.321, 11.014], [5.964, 10.731, 10.557], [3.87, 8.442, 10.091], [8.308, 9.242, 5.907], [0.035, 1.868, 0.669], [0.528, 9.396, 5.811], [5.017, 10.231, 4.972], [7.771, 1.898, 10.395], [0.923, 3.929, 4.171], [0.72, 4.187, 1.326], [9.642, 5.085, 3.443], [7.805, 3.926, 5.1], [9.144, 11.011, 1.463], [6.9, 4.37, 10.114], [0.915, 10.401, 0.894], [9.606, 0.384, 7.382], [5.267, 1.779, 8.846], [9.309, 2.376, 3.046], [9.839, 8.549, 8.169], [9.433, 4.297, 11.026], [10.68, 6.558, 1.854], [5.993, 5.103, 7.069], [0.506, 1.442, 5.961], [8.306, 6.462, 6.612], [2.962, 2.54, 5.465], [3.358, 11.002, 10.305], [5.291, 0.166, 1.884], [1.37, 0.963, 8.497], [5.998, 7.81, 6.066], [3.101, 8.102, 5.148], [9.893, 7.928, 4.207], [9.986, 2.513, 9.359], [7.085, 4.091, 2.041], [1.403, 9.186, 9.114]], "Ti": [[4.462, 3.16, 4.821], [8.343, 3.82, 3.365], [0.999, 5.044, 8.349], [2.836, 6.219, 5.592], [9.582, 6.595, 8.14], [10.809, 1.648, 7.933], [3.452, 9.757, 5.613], [2.052, 10.291, 2.287], [7.665, 4.522, 6.81], [1.303, 3.287, 5.758], [4.334, 1.755, 2.171], [9.812, 6.593, 0.084], [8.273, 10.172, 7.462], [6.036, 10.798, 3.537], [2.898, 7.857, 8.761], [0.827, 5.18, 2.733], [4.498, 9.797, 0.158]]}}, "structure_relaxed_by_dft": {"cubic_cell_side_angstrom": 11.034, "positions_angstrom": {"Ge": [[9.217, 0.653, 3.016], [4.144, 5.373, 2.252], [10.945, 3.358, 10.923], [0.677, 11.012, 5.021], [10.606, 9.126, 9.384], [2.372, 10.696, 8.792], [7.08, 8.252, 9.856], [7.52, 7.569, 5.367], [8.353, 3.406, 9.607], [10.58, 0.19, 0.44], [6.237, 1.731, 7.511], [6.584, 7.597, 2.06], [0.576, 8.149, 4.441], [6.096, 1.275, 10.415], [5.449, 6.859, 7.308], [6.08, 4.058, 0.549], [9.296, 6.775, 2.93]], "O": [[4.68, 5.102, 0.588], [8.254, 6.941, 9.824], [7.628, 6.797, 3.792], [1.091, 3.811, 9.7], [3.275, 9.961, 7.462], [10.363, 10.824, 9.769], [7.655, 2.741, 7.884], [1.088, 6.479, 4.649], [2.876, 1.06, 2.224], [8.215, 7.016, 1.47], [3.686, 6.931, 7.304], [7.878, 9.677, 9.217], [1.993, 6.28, 9.126], [4.359, 3.712, 2.923], [1.317, 8.862, 3.057], [2.37, 10.835, 4.493], [2.497, 5.808, 2.492], [3.61, 9.471, 1.674], [10.893, 6.093, 7.109], [5.293, 2.406, 0.572], [2.066, 4.828, 6.741], [0.108, 3.376, 7.247], [7.882, 0.266, 4.042], [6.127, 8.2, 0.345], [10.594, 6.017, 9.526], [5.672, 2.921, 6.36], [5.157, 1.679, 4.065], [6.758, 0.152, 7.065], [4.035, 5.165, 4.968], [5.951, 7.971, 8.537], [6.688, 9.084, 2.947], [5.194, 6.724, 2.675], [10.846, 0.191, 3.519], [8.705, 4.733, 8.253], [10.348, 8.284, 10.873], [5.877, 10.618, 10.627], [3.754, 8.157, 10.142], [8.092, 9.098, 5.934], [11.016, 1.828, 0.715], [0.444, 9.408, 5.735], [5.047, 10.128, 4.946], [7.734, 1.853, 10.461], [0.971, 3.876, 4.165], [0.705, 4.125, 1.33], [9.677, 5.082, 3.41], [7.654, 4.015, 5.065], [9.161, 10.905, 1.44], [6.85, 4.332, 10.076], [1.007, 10.376, 0.871], [9.553, 0.351, 7.305], [5.217, 1.69, 8.922], [9.132, 2.399, 2.992], [9.785, 8.472, 7.995], [9.38, 4.274, 10.99], [10.673, 6.511, 1.725], [5.912, 5.209, 7.478], [0.495, 1.427, 5.941], [8.144, 6.366, 6.533], [3.025, 2.548, 5.574], [3.289, 10.815, 10.237], [5.558, 0.309, 2.053], [1.388, 1.019, 8.443], [5.801, 7.513, 5.732], [2.965, 8.089, 5.2], [9.883, 7.991, 4.044], [9.938, 2.46, 9.349], [7.037, 4.198, 2.029], [1.34, 9.148, 8.941]], "Ti": [[4.512, 3.222, 4.923], [8.271, 3.9, 3.364], [0.884, 4.966, 8.303], [2.772, 6.203, 5.604], [9.45, 6.514, 7.98], [10.759, 1.614, 7.918], [3.462, 9.744, 5.584], [2.117, 10.308, 2.285], [7.411, 4.407, 6.854], [1.326, 3.246, 5.759], [4.466, 1.771, 2.327], [9.735, 6.549, 11.021], [8.24, 10.14, 7.43], [6.194, 10.707, 3.619], [2.759, 7.754, 8.766], [0.797, 5.128, 2.723], [4.404, 9.596, 0.075]]}}, "run_times": ["melt and quench on the learned potential PET-MAD-S 1.6 (with VASP's single points, to correct its pressure), 6 runs (99 to 102 atoms): 7,818 to 10,914 s each on 4 vCPUs (AMD EPYC).", "r²SCAN+rVV10 relaxation in VASP, 6 runs (99 to 102 atoms): 655 to 3,686 s each on 16 vCPUs (AMD EPYC, Intel Xeon).", "r²SCAN response to a field in VASP, 4 runs (99 to 102 atoms): 1,100 to 3,808 s each on 16 vCPUs (AMD EPYC, Intel Xeon).", "r²SCAN+rVV10 force constants in VASP, 4 runs (99 to 102 atoms): 1,418 to 1,933 s each on 16 vCPUs (AMD EPYC, Intel Xeon).", "r²SCAN+rVV10 elastic constants in VASP, 6 runs (99 to 102 atoms): 1,893 to 3,644 s each on 16 vCPUs (AMD EPYC, Intel Xeon).", "HSE06 levels in VASP, 4 runs (99 to 102 atoms): 288 to 493 s each on 16 vCPUs (AMD EPYC, Intel Xeon).", "r²SCAN optical spectrum in VASP, 4 runs (99 to 102 atoms): 711 to 1,314 s each on 16 vCPUs (AMD EPYC, Intel Xeon).", "r²SCAN response to a field in VASP (again, by damped steps, as the Born charges had missed their sum rule) (99 atoms): 4,389 s on 16 vCPUs (AMD EPYC)."]}